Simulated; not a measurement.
{"formula": "CsBiCdI6", "space_group": "P312", "property": "orbital make-up of the electronic states", "method": {"name": "r²SCAN+rVV10, with Löwdin's projections of the states", "program": "our DFT code", "known_error": "In our tests on 61 crystals, our DFT code and VASP agreed within 0.05 eV on a centre and 1 point on a share nine times in ten, but another choice of orbitals often changes a share by 10 to 60% of itself, and typically moves a centre by 0.1 eV, or by 0.3 for an early metal's d and 0.7 for a metal's p."}, "notes": ["Our DFT code projects the states on free atoms' orbitals, made orthogonal by Löwdin's method, and our own script averages over energy, so counts and shares are approximate.", "A shell's centre is the mean energy of the middle 80% of its filled states, over all its element's atoms, and its marks are the means around their 10% and 90% points. Its count includes its share of the bonds, so a formally empty shell has one too.", "In our tests against measurement (in arXiv:1505.05245 and arXiv:2007.11150), r²SCAN put the d states of Zn and Cd 1.6 to 3.2 eV too high.", "Energies are from the valence-band top, and states are counted down to −17 eV. A shell may have gaps between its marks, so its centre is a mean and needn't be a level. Weight in a distant band can pull a mark far out, and the centre too.", "The shares of the highest filled and the lowest empty state are means over any states that are degenerate with them. Those within 0.3 eV can differ, since a flatter band nearby can outweigh that state.", "The rest of the states lies in shells that aren't named, such as most elements' outer s, or in no orbital, as between the atoms. Most metals' empty p shells aren't projected on, so their neighbours' counts and shares take in part of that weight.", "The empty d shell of Cs isn't projected on, so the other atoms' shares take in part of that weight.", "These states are calculated without spin–orbit coupling, which would split Bi 6p, Cs 5p and I 5p.", "The remaining notes are on the crystal's structure and ground state.", "Without spin–orbit coupling, the gap in r²SCAN+rVV10 of a compound of Pb, Bi or Po can be far wider than the real one, as it is in PbTe and Bi₂Te₃.", "With spin–orbit coupling a gap in r²SCAN+rVV10 is usually too narrow, so it needn't be nearer the real one than the gap without."], "values": {"filled_shells": {"Cs 5p": {"electrons_per_atom": 6.0, "centre_eV": -7.19, "lower_mark_eV": -7.3, "upper_mark_eV": -7.1}, "Bi 6s": {"electrons_per_atom": 2.0, "centre_eV": -9.83, "lower_mark_eV": -12.3, "upper_mark_eV": -3.8}, "Bi 6p": {"electrons_per_atom": 2.3, "centre_eV": null, "lower_mark_eV": null, "upper_mark_eV": -2.0}, "Cd 4d": {"electrons_per_atom": 10.0, "centre_eV": -7.47, "lower_mark_eV": -7.5, "upper_mark_eV": -7.4}, "I 5p": {"electrons_per_atom": 5.5, "centre_eV": -1.01, "lower_mark_eV": -2.9, "upper_mark_eV": -0.1}}, "shares_within_0.3_eV_of_the_valence_band_top_percent": {"I 5p": 96, "Bi 6s": 2, "Cd 4d": 1, "the rest": 1}, "shares_within_0.3_eV_of_the_conduction_band_bottom_percent": {"Bi 6p": 38, "I 5p": 33, "the rest": 29}, "shares_of_the_highest_filled_state_percent": {"I 5p": 95, "Bi 6s": 4}, "shares_of_the_lowest_empty_state_percent": {"Bi 6p": 43, "I 5p": 33, "the rest": 24}}, "structure": {"cell": {"a": 7.754, "c": 8.501}, "sites": [["Cs", "1a", 0, 0, 0], ["Bi", "1d", "1/3", "2/3", 0.5], ["Cd", "1f", "2/3", "1/3", 0.5], ["I", "6l", 0.3698, 0.0092, 0.7079]], "relaxed_in": "r²SCAN+rVV10", "starting_structure": "a calculated one from the Alexandria database"}, "ground_state": {"method": "r²SCAN+rVV10", "program": "our DFT code", "energy_above_hull_meV_per_atom": 61, "magnetic_order": "none"}, "notes_on_the_results": {"notes": ["Part of Bi 6p lies far down, among the s bands, which pull its lower mark down to −9.8 eV, and can pull its centre too, which comes out at −3.25 eV, so neither is given as a value.", "The highest energy at which Cs 5p holds most of the states is −7.13 eV, and the next band begins 3.75 eV above that."]}, "run_times": {"this_property": ["Our DFT code, r²SCAN+rVV10 single point with density of states (9 atoms, 48 k-points, 567-point k-mesh for the density of states): 50 s on 16 vCPUs (Intel Xeon)."]}}